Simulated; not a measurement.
{"material": "I4/mcm Ni₂B(211) on Pnma Ni₂Si(100)", "family": "joints between two conductors", "design": {"substrate": "Ni2Si", "film": "Ni2B", "fit": 1}, "method": "One abrupt interface between two stoichiometric slabs in vacuum, at 0 K, with the film strained to the substrate. Indices are on the axes of each space group's standard setting. Each crystal was relaxed beforehand in r²SCAN+rVV10 in VASP. The learned potential PET-MAD ranked its faces and endings, and with D3 chose the arrangement, and but for magnetic metals and some other magnets set the film's thinning and inner displacements and each slab's far face, which DFT holds as they are. r²SCAN+rVV10 in our DFT code (PAW, 480 eV, dipole correction) relaxed up to 6 Å on each side of the interface, and the same atoms of each slab alone, for up to three pairs of endings. The values are those of the pair with the highest work of separation less the cost of its two cuts, which is the potential's less what the bare slabs gain in DFT.", "check_against_measurements": {"summary": "The works were compared with published values for 30 pairs. The 6 pairs of solid elements, whose values rest on estimated surface energies, were 0.27 J/m² off (root mean square), but the 24 of a metal on a carbide, nitride or boride, mostly measured as liquid drops and then raised by 28% (the median by which the solid metals' calculated surface energies exceed their liquids' measured surface tensions), were 1.3 J/m² too high on average, and their differences hardly beat predicting none (1.15 against 1.26 J/m²). The work functions of 41 faces, nearly all of elements, were 0.31 eV off, and 0.11 eV too low on average. Works between other compounds, and the distance, are unchecked. About a fifth of the library was added after this comparison: most of its magnets, ordered alloys and semimetals, every crystal of over 24 atoms, and those with Pr, Nd or a noble gas.", "properties": {"work of separation": {"bar": "missed, with an error in a change of 1.18 J/m², against a bar of 0.45 and 1.44 for predicting no change", "least_change_taken_as_resolved": "1.45 J/m²"}, "contact potential": {"bar": "missed, with an error in a change of 0.41 eV, against a bar of 0.30 and 0.82 for predicting no change", "least_change_taken_as_resolved": "0.45 eV"}}}, "warnings": ["Nothing tests how far the two crystals would react in time, or whether this interface could be grown. Other faces, endings or oxygen contents can give very different values."], "substrate": {"formula": "Ni2Si", "space_group": "Pnma", "lattice_lengths_A": [4.913, 3.698, 6.996], "face": "(100)", "cells_in_the_ending": 1, "outer_planes_before_relaxing": "Ni, Ni at 0.4 Å, NiSi at 1.1 Å, NiSi at 1.7 Å", "on_the_relaxed_bare_face": "each element's outermost atom lies at a depth of 0.0 Å for Ni and 0.8 Å for Si", "bare_work_function_eV": 4.58}, "film": {"formula": "Ni2B", "space_group": "I4/mcm", "lattice_lengths_A": [4.922, 4.922, 4.195], "face": "(211)", "cells_in_the_ending": 1, "outer_planes_before_relaxing": "NiB, Ni₂ at 0.5 Å, NiB at 0.9 Å, NiB at 2.0 Å", "on_the_relaxed_bare_face": "each element's outermost atom lies at a depth of 0.0 Å for B and 0.1 Å for Ni", "note": "The lattice lengths are the unstrained crystal's, and the bare levels the strained film's.", "bare_work_function_eV": 5.28}, "fit": "2 cells of Ni₂B(211) on 2 of Ni₂Si(100), with [11-3] along [010], in 51.7 Å² and 132 atoms; the film is strained by +2.9% and −3.6% in the plane and +0.4% along its normal", "values": {"work_of_separation_J_per_m2": 4.52, "shortest_distance_across_A": 2.03, "contact_potential_eV": 0.7}, "standard_errors": {}, "definitions": {"work_of_separation_J_per_m2": "The energy to part the interface into two relaxed slabs, with the film still strained.", "shortest_distance_across_A": "The shortest distance between an atom of the substrate and one of the film.", "contact_potential_eV": "The film's work function less the substrate's, on the bare faces that join."}, "search": ["the learned potential PET-MAD, with D3's dispersion, relaxed 48 placings of 3 pairs of endings, and has a work of separation of 4.78 J/m² for this one", "Ni₂Si ends, before relaxing and in one cell of its face, in Ni, Ni at 0.4 Å, NiSi at 1.1 Å, NiSi at 1.7 Å", "Ni₂B ends, before relaxing and in one cell of its face, in NiB, Ni₂ at 0.5 Å, NiB at 0.9 Å, NiB at 2.0 Å"], "other_endings": ["in the same DFT with Ni₂Si ending in Ni, NiSi at 0.7 Å, NiSi at 1.3 Å, Ni at 2.0 Å, which ranks 0.38 J/m² behind: contact potential +0.45 eV and work of separation 4.05 J/m², with a bare work function of 4.83 eV for Ni₂Si and B–Ni nearest across (its joined cell's furthest atom, of Si, moved 0.60 Å)", "in the same DFT with Ni₂Si ending in NiSi, NiSi at 0.7 Å, Ni at 1.4 Å, Ni at 1.8 Å, which ranks 0.44 J/m² behind: contact potential +0.64 eV and work of separation 4.08 J/m², with a bare work function of 4.64 eV for Ni₂Si and B–Ni nearest across (its joined cell's furthest atom, of Ni, moved 0.55 Å)"], "bonding": "shortest distance across 2.03 Å (B–Ni, the film's atom first); contacts within 1.17 times their covalent radii and 0.7 Å of both atoms' shortest: B–Ni 13.5 per nm² at 2.03–2.17 Å, Ni–Ni 34.8 per nm² at 2.25–2.72 Å, Ni–Si 9.7 per nm² at 2.37–2.65 Å", "structure": {"cell_A": [[-7.396, 0.0, 0.0], [-3.698, -6.996, 0.0], [0.0, 0.0, 35.84]], "symbols": "Ni Si Si Ni Ni Ni Ni Si Si Ni Ni Ni Ni Si Si Ni Ni Ni Ni Si Si Ni Ni Ni Ni Si Si Ni Ni Ni Ni Si Si Ni Ni Ni Ni Si Si Ni Ni Ni Ni Si Si Ni Ni Ni Ni Si Si Ni Ni Ni Ni Si Si Ni Ni Ni B Ni Ni Ni Ni B B Ni Ni Ni Ni B B Ni Ni Ni Ni B B Ni Ni Ni Ni B B Ni Ni Ni Ni B B Ni Ni Ni Ni B B Ni Ni Ni Ni B B Ni Ni Ni Ni B B Ni Ni Ni Ni B B Ni Ni Ni Ni B B Ni Ni Ni Ni B B Ni Ni Ni Ni B", "substrate_atoms": 60, "positions_from_the_learned_potential_A": [[-6.47, -6.54, 6.54], [-6.47, -4.26, 6.62], [-4.62, -0.71, 7.0], [-4.62, -3.01, 7.13], [-4.62, -5.38, 7.69], [-6.47, -1.56, 8.1], [-6.47, -3.95, 8.89], [-6.47, -6.25, 8.86], [-4.62, -2.74, 9.4], [-4.62, -0.44, 9.48], [-4.62, -5.03, 10.19], [-6.47, -2.03, 10.59], [-6.47, -6.58, 11.17], [-6.47, -4.3, 11.37], [-4.62, -0.8, 11.78], [-4.62, -3.08, 11.96], [-4.64, -5.55, 12.62], [-6.48, -1.47, 12.98], [-6.47, -3.94, 13.59], [-6.46, -6.22, 13.89], [-4.63, -2.77, 14.25], [-4.63, -0.44, 14.42], [-4.68, -4.96, 15.09], [-6.43, -1.99, 15.35], [-6.45, -6.54, 16.18], [-6.52, -4.37, 16.95], [-4.63, -0.71, 16.77], [-4.65, -3.08, 16.79], [-4.38, -5.45, 17.56], [-6.44, -1.77, 17.73], [-10.17, -6.54, 6.54], [-2.77, -4.26, 6.62], [-0.92, -0.71, 7.0], [-8.32, -3.01, 7.13], [-8.32, -5.38, 7.69], [-2.77, -1.56, 8.1], [-2.77, -3.95, 8.89], [-10.17, -6.25, 8.86], [-8.32, -2.74, 9.4], [-0.92, -0.44, 9.48], [-8.32, -5.03, 10.19], [-2.77, -2.03, 10.59], [-10.17, -6.58, 11.17], [-2.77, -4.3, 11.37], [-0.92, -0.8, 11.78], [-8.32, -3.08, 11.96], [-8.31, -5.55, 12.6], [-2.76, -1.45, 12.98], [-2.77, -3.96, 13.64], [-10.17, -6.24, 13.78], [-8.3, -2.74, 14.24], [-0.92, -0.45, 14.48], [-8.26, -4.99, 15.04], [-2.8, -1.99, 15.32], [-10.19, -6.58, 16.02], [-2.77, -4.22, 16.38], [-0.91, -0.71, 16.88], [-8.28, -3.03, 16.58], [-8.53, -5.48, 17.44], [-2.78, -1.71, 17.61], [-8.77, -2.65, 29.3], [-5.19, -2.23, 29.19], [-2.6, -1.05, 29.05], [-7.55, -1.07, 28.99], [-3.14, -3.45, 28.68], [-5.17, -6.46, 28.71], [-4.93, -3.23, 27.53], [-8.7, -2.69, 27.3], [-6.19, -1.6, 27.06], [-3.74, -1.59, 27.03], [-1.23, -0.47, 26.7], [-3.13, -3.49, 26.58], [-8.56, -3.77, 25.56], [-4.89, -3.23, 25.43], [-2.39, -2.14, 25.1], [-7.36, -2.13, 25.08], [-3.0, -4.52, 24.75], [-1.14, -0.51, 24.6], [-6.66, -0.79, 23.64], [-8.49, -3.77, 23.49], [-4.14, -6.15, 23.15], [-3.57, -2.68, 23.13], [-1.06, -1.56, 22.8], [-2.9, -4.55, 22.63], [-2.9, -1.32, 21.78], [-6.56, -0.78, 21.54], [-2.19, -3.2, 21.21], [-5.29, -6.67, 21.16], [-4.72, -2.1, 20.81], [-0.91, -1.58, 20.7], [-6.47, -1.83, 19.74], [-2.76, -1.3, 19.82], [-0.32, -0.25, 19.17], [-3.29, -3.71, 19.06], [-8.3, -2.64, 18.99], [-4.52, -2.12, 18.71], [-6.92, -6.14, 29.3], [-3.34, -5.73, 29.19], [-8.15, -4.54, 29.05], [-5.7, -4.56, 28.99], [-8.69, -6.95, 28.68], [-7.02, -2.97, 28.71], [-10.48, -6.73, 27.53], [-6.85, -6.19, 27.3], [-4.34, -5.1, 27.06], [-9.29, -5.09, 27.03], [-6.78, -3.97, 26.7], [-8.68, -6.99, 26.58], [-3.02, -0.27, 25.56], [-10.44, -6.73, 25.43], [-7.93, -5.64, 25.1], [-5.51, -5.63, 25.08], [-4.85, -1.02, 24.75], [-6.69, -4.01, 24.6], [-4.81, -4.29, 23.64], [-2.95, -0.26, 23.5], [-5.99, -2.66, 23.15], [-9.12, -6.17, 23.13], [-6.6, -5.05, 22.77], [-4.75, -1.05, 22.63], [-8.44, -4.82, 21.72], [-4.7, -4.29, 21.51], [-7.74, -6.68, 21.22], [-7.12, -3.22, 21.15], [-10.23, -5.59, 20.82], [-6.43, -5.1, 20.58], [-4.57, -5.33, 19.65], [-8.28, -4.84, 19.69], [-5.81, -3.75, 19.1], [-5.15, -0.23, 19.16], [-6.4, -6.14, 18.79], [-10.08, -5.63, 18.79]], "relaxed_positions_A": [[-6.47, -6.54, 6.54], [-6.47, -4.26, 6.62], [-4.62, -0.71, 7.0], [-4.62, -3.01, 7.13], [-4.62, -5.38, 7.69], [-6.47, -1.56, 8.1], [-6.47, -3.95, 8.89], [-6.47, -6.25, 8.86], [-4.62, -2.74, 9.4], [-4.62, -0.44, 9.48], [-4.62, -5.03, 10.19], [-6.47, -2.03, 10.59], [-6.47, -6.58, 11.17], [-6.47, -4.3, 11.37], [-4.62, -0.8, 11.78], [-4.62, -3.08, 11.96], [-4.63, -5.59, 12.66], [-6.48, -1.4, 13.03], [-6.47, -3.93, 13.58], [-6.46, -6.18, 13.99], [-4.63, -2.74, 14.24], [-4.62, -0.43, 14.5], [-4.64, -4.92, 15.12], [-6.42, -2.04, 15.39], [-6.44, -6.55, 16.23], [-6.5, -4.36, 16.96], [-4.61, -0.73, 16.83], [-4.65, -3.07, 16.85], [-4.44, -5.46, 17.61], [-6.44, -1.77, 17.76], [-10.17, -6.54, 6.54], [-2.77, -4.26, 6.62], [-0.92, -0.71, 7.0], [-8.32, -3.01, 7.13], [-8.32, -5.38, 7.69], [-2.77, -1.56, 8.1], [-2.77, -3.95, 8.89], [-10.17, -6.25, 8.86], [-8.32, -2.74, 9.4], [-0.92, -0.44, 9.48], [-8.32, -5.03, 10.19], [-2.77, -2.03, 10.59], [-10.17, -6.58, 11.17], [-2.77, -4.3, 11.37], [-0.92, -0.8, 11.78], [-8.32, -3.08, 11.96], [-8.31, -5.59, 12.64], [-2.76, -1.39, 13.03], [-2.77, -3.93, 13.6], [-10.18, -6.19, 13.92], [-8.31, -2.73, 14.25], [-0.92, -0.45, 14.56], [-8.3, -4.95, 15.07], [-2.81, -2.05, 15.36], [-10.19, -6.59, 16.13], [-2.76, -4.24, 16.58], [-0.92, -0.72, 16.96], [-8.29, -3.03, 16.63], [-8.46, -5.5, 17.49], [-2.77, -1.75, 17.67], [-8.75, -2.64, 29.37], [-5.17, -2.22, 29.26], [-2.58, -1.04, 29.12], [-7.53, -1.06, 29.06], [-3.12, -3.45, 28.75], [-5.15, -6.46, 28.78], [-4.91, -3.22, 27.6], [-8.68, -2.69, 27.37], [-6.16, -1.59, 27.12], [-3.72, -1.58, 27.1], [-1.21, -0.46, 26.77], [-3.11, -3.48, 26.65], [-8.54, -3.76, 25.63], [-4.87, -3.23, 25.5], [-2.37, -2.13, 25.17], [-7.33, -2.13, 25.15], [-2.98, -4.51, 24.82], [-1.12, -0.5, 24.67], [-6.64, -0.78, 23.71], [-8.48, -3.76, 23.55], [-4.13, -6.15, 23.22], [-3.56, -2.67, 23.2], [-1.05, -1.56, 22.86], [-2.9, -4.54, 22.7], [-2.9, -1.3, 21.83], [-6.56, -0.78, 21.59], [-2.21, -3.2, 21.26], [-5.29, -6.67, 21.23], [-4.72, -2.1, 20.87], [-0.91, -1.57, 20.77], [-6.46, -1.83, 19.79], [-2.76, -1.29, 19.87], [-0.31, -0.23, 19.23], [-3.3, -3.72, 19.12], [-8.29, -2.61, 19.05], [-4.55, -2.11, 18.78], [-6.9, -6.14, 29.37], [-3.32, -5.72, 29.26], [-8.13, -4.54, 29.12], [-5.68, -4.56, 29.06], [-8.66, -6.94, 28.75], [-7.0, -2.96, 28.78], [-10.46, -6.72, 27.6], [-6.83, -6.18, 27.37], [-4.31, -5.09, 27.12], [-9.27, -5.08, 27.1], [-6.76, -3.96, 26.77], [-8.66, -6.98, 26.65], [-2.99, -0.26, 25.63], [-10.42, -6.72, 25.5], [-7.91, -5.63, 25.17], [-5.49, -5.62, 25.15], [-4.83, -1.02, 24.82], [-6.67, -4.0, 24.67], [-4.79, -4.28, 23.71], [-2.93, -0.25, 23.56], [-5.98, -2.65, 23.21], [-9.11, -6.16, 23.19], [-6.59, -5.05, 22.84], [-4.75, -1.04, 22.7], [-8.43, -4.8, 21.78], [-4.71, -4.29, 21.57], [-7.76, -6.68, 21.27], [-7.12, -3.21, 21.21], [-10.24, -5.58, 20.87], [-6.45, -5.09, 20.66], [-4.6, -5.32, 19.72], [-8.29, -4.81, 19.74], [-5.83, -3.75, 19.15], [-5.16, -0.22, 19.2], [-6.42, -6.14, 18.87], [-10.08, -5.62, 18.82]], "largest_force_eV_per_A": 0.018}, "run_times": ["structure search with the learned potential PET-MAD and D3 (132 atoms): 311 s on 16 vCPUs (AMD EPYC).", "r²SCAN+rVV10 relaxation of a slab in our DFT code, 7 runs (60 to 132 atoms): 105 to 751 s each on 16 vCPUs (Intel Xeon).", "r²SCAN+rVV10 single point of a slab in our DFT code, 7 runs (60 to 132 atoms): 117 to 793 s each on 16 vCPUs (Intel Xeon)."]}